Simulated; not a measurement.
{"formula": "Sc4CuGa", "space_group": "Cm", "property": "Bader charges", "method": {"name": "r²SCAN, with Bader's analysis of the density", "program": "our DFT code", "known_error": "In our tests on over 100 crystals, our DFT code's and VASP's mean charges of an element differed by 0.01 e in the median, and by about 0.3 e at most, in perchlorates, where our DFT code's match a calculation with all the electrons."}, "notes": ["Sites are numbered by element in the order of the structure's list, and are given only where an element's atoms differ by 0.05 e or more.", "A Bader charge is not an oxidation state: in a salt it's usually smaller, and in an alloy it also counts how the atoms share the space.", "Our own script averages the atoms' charges, and gives any maximum of the density on a bond between two like atoms of a non-metal or metalloid to those atoms.", "Electrons between the atoms, as in an electride, count as an atom's unless the density has a maximum there.", "The remaining notes are on the crystal's structure and ground state.", "r²SCAN can give a metal moments that are too large, or that the real one lacks, and can choose the wrong order."], "caution": "The crystal's structure or ground state is in some doubt; see the notes after the results.", "values": {"mean_charges_e": {"Sc": 1.0, "Cu": -2.06, "Ga": -1.93}, "charges_of_unlike_sites_e": {"Sc1": 1.23, "Sc2": 1.25, "Sc3": 0.96, "Sc4": 0.55}, "mean_basin_volumes_Å3": {"Sc": 16.8, "Cu": 27.5, "Ga": 29.8}}, "structure": {"cell": {"a": 11.15, "b": 3.41, "c": 7.864, "beta": 123.72}, "sites": [["Sc", "2a", 0, 0, 0], ["Sc", "2a", 0.179, 0, 0.7215], ["Sc", "2a", 0.4156, 0, 0.2768], ["Sc", "2a", 0.7336, 0, 0.4077], ["Cu", "2a", 0.706, 0, 0.0164], ["Ga", "2a", 0.4541, 0, 0.6788]], "relaxed_in": "r²SCAN", "starting_structure": "a calculated one from the Alexandria database"}, "ground_state": {"method": "r²SCAN", "program": "our DFT code", "energy_above_hull_meV_per_atom": 65, "magnetic_order": "ferromagnetic", "kind_of_order_is_decided_in_this_method": false}, "notes_on_the_results": {"notes": ["The remaining notes are on the crystal's structure and ground state.", "The magnetic order is undecided, since the lowest states are too close to rank with confidence."]}, "run_times": {"this_property": ["Our DFT code, r²SCAN single point with Bader charges (6 atoms, 900 k-points, spin-polarised): 55 s on 16 vCPUs (AMD EPYC)."]}}